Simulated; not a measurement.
{"formula": "CsMnP4O12", "space_group": "P2_1", "property": "infrared spectrum", "method": {"name": "r²SCAN+U (U = 1.7 eV on Mn), from the harmonic vibrations at Γ and the Born charges, with those charges from Berry phases, and with the electronic permittivity in HSE06", "program": "dft", "known_error": "In our tests of r²SCAN on 200 measured infrared and Raman lines of 41 crystals, half of the frequencies were within 1.6% and nine in ten within 7%, soft ones worst, but no intensity was compared with a measurement; none of those tests was on a magnet."}, "notes": ["In our tests HSE06's electronic permittivity was 5% below the measured one in MnO, and 7 to 25% below PBEsol+U's in four oxides.", "By symmetry, the optical modes are 53A + 52B, seen in both Raman and infrared spectra.", "Only a few kinds of bond are examined in naming a mode's motion, so it may also stretch others.", "The lines are at their harmonic, transverse frequencies. Stability away from Γ wasn't calculated. Intensities are areas, averaged over directions and for a mole of the formula as it's written. A relative one has the largest as 100. Brackets give the direction of the field that is absorbed. Only the main shares of the kinetic energy are given.", "The remaining notes are on the crystal's structure and ground state.", "In our tests on oxides, the gap in r²SCAN with a U missed measured ones by 0.5 eV on average, and was about as often too wide as too narrow.", "r²SCAN+U can choose the wrong magnetic order, or give one to a crystal that really has none."], "caution": "Some of these results are doubtful; see the notes after them.", "values": {"infrared_active_lines": 105, "strongest_line_cm-1": 923, "its_intensity_km_per_mol": 1927, "total_intensity_km_per_mol": 13945, "highest_polar_longitudinal_frequency_cm-1": 1351, "lines": [{"frequency_cm-1": 37, "symmetry": "A (∥ b)", "relative_intensity": 0, "raman_active": true, "kinetic_energy": "Cs 62%, O 21%"}, {"frequency_cm-1": 49, "symmetry": "A (∥ b)", "relative_intensity": 0, "raman_active": true, "kinetic_energy": "Cs 56%, O 28%"}, {"frequency_cm-1": 50, "symmetry": "B (⊥ b)", "relative_intensity": 0, "raman_active": true, "kinetic_energy": "Cs 76%"}, {"frequency_cm-1": 55, "symmetry": "B (⊥ b)", "relative_intensity": 0, "raman_active": true, "kinetic_energy": "Cs 67%, O 24%"}, {"frequency_cm-1": 56, "symmetry": "A (∥ b)", "relative_intensity": 0, "raman_active": true, "kinetic_energy": "Cs 44%, O 32%, P 15%"}, {"frequency_cm-1": 62, "symmetry": "A (∥ b)", "relative_intensity": 0, "raman_active": true, "kinetic_energy": "Cs 62%, O 23%"}, {"frequency_cm-1": 64, "symmetry": "B (⊥ b)", "relative_intensity": 0, "raman_active": true, "kinetic_energy": "O 64%, P 18%, Cs 17%"}, {"frequency_cm-1": 64, "symmetry": "A (∥ b)", "relative_intensity": 0, "raman_active": true, "kinetic_energy": "O 45%, P 25%, Cs 16%"}, {"frequency_cm-1": 72, "symmetry": "B (⊥ b)", "relative_intensity": 0, "raman_active": true, "kinetic_energy": "O 43%, Cs 42%"}, {"frequency_cm-1": 81, "symmetry": "B (⊥ b)", "relative_intensity": 0, "raman_active": true, "kinetic_energy": "O 45%, Cs 35%"}, {"frequency_cm-1": 88, "symmetry": "A (∥ b)", "relative_intensity": 0, "raman_active": true, "kinetic_energy": "O 61%, Cs 25%"}, {"frequency_cm-1": 107, "symmetry": "B (⊥ b)", "relative_intensity": 0, "raman_active": true, "kinetic_energy": "O 71%"}, {"frequency_cm-1": 108, "symmetry": "A (∥ b)", "relative_intensity": 0, "raman_active": true, "kinetic_energy": "O 75%, P 21%"}, {"frequency_cm-1": 120, "symmetry": "B (⊥ b)", "relative_intensity": 0, "raman_active": true, "kinetic_energy": "O 70%, P 23%"}, {"frequency_cm-1": 125, "symmetry": "A (∥ b)", "relative_intensity": 0, "raman_active": true, "kinetic_energy": "O 66%, P 17%, Mn 15%"}, {"frequency_cm-1": 130, "symmetry": "B (⊥ b)", "relative_intensity": 0, "raman_active": true, "kinetic_energy": "O 64%, P 22%"}, {"frequency_cm-1": 134, "symmetry": "A (∥ b)", "relative_intensity": 0, "raman_active": true, "kinetic_energy": "O 73%, P 20%"}, {"frequency_cm-1": 148, "symmetry": "A (∥ b)", "relative_intensity": 0, "raman_active": true, "kinetic_energy": "O 77%, P 17%"}, {"frequency_cm-1": 151, "symmetry": "B (⊥ b)", "relative_intensity": 0, "raman_active": true, "kinetic_energy": "O 78%, P 20%"}, {"frequency_cm-1": 163, "symmetry": "A (∥ b)", "relative_intensity": 0, "raman_active": true, "kinetic_energy": "O 74%, P 23%"}, {"frequency_cm-1": 165, "symmetry": "B (⊥ b)", "relative_intensity": 0, "raman_active": true, "kinetic_energy": "O 83%"}, {"frequency_cm-1": 173, "symmetry": "A (∥ b)", "relative_intensity": 0, "raman_active": true, "kinetic_energy": "O 73%, P 16%"}, {"frequency_cm-1": 192, "symmetry": "B (⊥ b)", "relative_intensity": 0, "raman_active": true, "kinetic_energy": "O 64%, P 32%"}, {"frequency_cm-1": 201, "symmetry": "B (⊥ b)", "relative_intensity": 0, "raman_active": true, "kinetic_energy": "O 66%, Mn 25%"}, {"frequency_cm-1": 204, "symmetry": "A (∥ b)", "relative_intensity": 0, "raman_active": true, "kinetic_energy": "O 91%"}, {"frequency_cm-1": 214, "symmetry": "A (∥ b)", "relative_intensity": 2, "raman_active": true, "kinetic_energy": "O 56%, Mn 33%"}, {"frequency_cm-1": 225, "symmetry": "B (⊥ b)", "relative_intensity": 8, "raman_active": true, "kinetic_energy": "O 55%, Mn 38%"}, {"frequency_cm-1": 237, "symmetry": "A (∥ b)", "relative_intensity": 2, "raman_active": true, "kinetic_energy": "O 70%, Mn 20%"}, {"frequency_cm-1": 244, "symmetry": "A (∥ b)", "relative_intensity": 0, "raman_active": true, "kinetic_energy": "O 78%"}, {"frequency_cm-1": 244, "symmetry": "B (⊥ b)", "relative_intensity": 2, "raman_active": true, "kinetic_energy": "O 77%"}, {"frequency_cm-1": 258, "symmetry": "B (⊥ b)", "relative_intensity": 1, "raman_active": true, "kinetic_energy": "O 77%"}, {"frequency_cm-1": 260, "symmetry": "A (∥ b)", "relative_intensity": 0, "raman_active": true, "kinetic_energy": "O 85%"}, {"frequency_cm-1": 274, "symmetry": "A (∥ b)", "relative_intensity": 0, "raman_active": true, "kinetic_energy": "O 72%"}, {"frequency_cm-1": 274, "symmetry": "B (⊥ b)", "relative_intensity": 2, "raman_active": true, "kinetic_energy": "O 77%"}, {"frequency_cm-1": 275, "symmetry": "B (⊥ b)", "relative_intensity": 0, "raman_active": true, "kinetic_energy": "O 86%"}, {"frequency_cm-1": 295, "symmetry": "B (⊥ b)", "relative_intensity": 0, "raman_active": true, "kinetic_energy": "O 91%"}, {"frequency_cm-1": 300, "symmetry": "A (∥ b)", "relative_intensity": 0, "raman_active": true, "kinetic_energy": "O 84%"}, {"frequency_cm-1": 302, "symmetry": "B (⊥ b)", "relative_intensity": 6, "raman_active": true, "kinetic_energy": "O 68%, Mn 18%"}, {"frequency_cm-1": 305, "symmetry": "A (∥ b)", "relative_intensity": 0, "raman_active": true, "kinetic_energy": "O 79%"}, {"frequency_cm-1": 312, "symmetry": "A (∥ b)", "relative_intensity": 0, "raman_active": true, "kinetic_energy": "O 89%"}, {"frequency_cm-1": 312, "symmetry": "B (⊥ b)", "relative_intensity": 3, "raman_active": true, "kinetic_energy": "O 88%"}, {"frequency_cm-1": 332, "symmetry": "A (∥ b)", "relative_intensity": 3, "raman_active": true, "kinetic_energy": "O 76%"}, {"frequency_cm-1": 335, "symmetry": "B (⊥ b)", "relative_intensity": 3, "raman_active": true, "kinetic_energy": "O 87%"}, {"frequency_cm-1": 345, "symmetry": "B (⊥ b)", "relative_intensity": 6, "raman_active": true, "kinetic_energy": "O 72%, P 19%"}, {"frequency_cm-1": 356, "symmetry": "B (⊥ b)", "relative_intensity": 9, "raman_active": true, "kinetic_energy": "O 84%"}, {"frequency_cm-1": 361, "symmetry": "A (∥ b)", "relative_intensity": 3, "raman_active": true, "kinetic_energy": "O 66%, Mn 21%"}, {"frequency_cm-1": 371, "symmetry": "A (∥ b)", "relative_intensity": 6, "raman_active": true, "kinetic_energy": "O 83%"}, {"frequency_cm-1": 378, "symmetry": "A (∥ b)", "relative_intensity": 0, "raman_active": true, "kinetic_energy": "O 83%, P 16%"}, {"frequency_cm-1": 394, "symmetry": "A (∥ b)", "relative_intensity": 0, "raman_active": true, "kinetic_energy": "O 75%, P 17%"}, {"frequency_cm-1": 394, "symmetry": "B (⊥ b)", "relative_intensity": 9, "raman_active": true, "kinetic_energy": "O 66%, Mn 18%, P 16%"}, {"frequency_cm-1": 408, "symmetry": "B (⊥ b)", "relative_intensity": 2, "raman_active": true, "kinetic_energy": "O 74%, P 25%"}, {"frequency_cm-1": 410, "symmetry": "B (⊥ b)", "relative_intensity": 4, "raman_active": true, "kinetic_energy": "O 69%, P 15%, Mn 15%"}, {"frequency_cm-1": 423, "symmetry": "A (∥ b)", "relative_intensity": 0, "raman_active": true, "kinetic_energy": "O 72%, P 24%"}, {"frequency_cm-1": 437, "symmetry": "B (⊥ b)", "relative_intensity": 3, "raman_active": true, "kinetic_energy": "O 81%, P 18%"}, {"frequency_cm-1": 442, "symmetry": "A (∥ b)", "relative_intensity": 0, "raman_active": true, "kinetic_energy": "O 67%, P 30%"}, {"frequency_cm-1": 449, "symmetry": "A (∥ b)", "relative_intensity": 17, "raman_active": true, "kinetic_energy": "O 65%, P 34%"}, {"frequency_cm-1": 449, "symmetry": "B (⊥ b)", "relative_intensity": 0, "raman_active": true, "kinetic_energy": "O 70%, P 28%"}, {"frequency_cm-1": 471, "symmetry": "A (∥ b)", "relative_intensity": 33, "raman_active": true, "kinetic_energy": "O 73%, P 26%"}, {"frequency_cm-1": 485, "symmetry": "A (∥ b)", "relative_intensity": 0, "raman_active": true, "kinetic_energy": "O 65%, P 27%"}, {"frequency_cm-1": 493, "symmetry": "B (⊥ b)", "relative_intensity": 2, "raman_active": true, "kinetic_energy": "O 67%, P 27%"}, {"frequency_cm-1": 522, "symmetry": "B (⊥ b)", "relative_intensity": 1, "raman_active": true, "kinetic_energy": "O 67%, P 33%"}, {"frequency_cm-1": 523, "symmetry": "B (⊥ b)", "relative_intensity": 6, "raman_active": true, "kinetic_energy": "O 63%, P 32%"}, {"frequency_cm-1": 527, "symmetry": "A (∥ b)", "relative_intensity": 0, "raman_active": true, "kinetic_energy": "O 71%, P 23%"}, {"frequency_cm-1": 528, "symmetry": "B (⊥ b)", "relative_intensity": 12, "raman_active": true, "kinetic_energy": "O 82%, P 16%"}, {"frequency_cm-1": 539, "symmetry": "A (∥ b)", "relative_intensity": 0, "raman_active": true, "kinetic_energy": "O 68%, P 29%"}, {"frequency_cm-1": 554, "symmetry": "A (∥ b)", "relative_intensity": 0, "raman_active": true, "kinetic_energy": "O 68%, P 25%"}, {"frequency_cm-1": 561, "symmetry": "B (⊥ b)", "relative_intensity": 3, "raman_active": true, "kinetic_energy": "O 79%, P 15%"}, {"frequency_cm-1": 568, "symmetry": "A (∥ b)", "relative_intensity": 0, "raman_active": true, "kinetic_energy": "O 85%"}, {"frequency_cm-1": 583, "symmetry": "B (⊥ b)", "relative_intensity": 9, "raman_active": true, "kinetic_energy": "O 79%, P 19%"}, {"frequency_cm-1": 591, "symmetry": "A (∥ b)", "relative_intensity": 0, "raman_active": true, "kinetic_energy": "O 69%, P 23%"}, {"frequency_cm-1": 598, "symmetry": "B (⊥ b)", "relative_intensity": 4, "raman_active": true, "kinetic_energy": "O 70%, P 26%"}, {"frequency_cm-1": 610, "symmetry": "A (∥ b)", "relative_intensity": 4, "raman_active": true, "kinetic_energy": "O 73%, P 20%"}, {"frequency_cm-1": 611, "symmetry": "B (⊥ b)", "relative_intensity": 14, "raman_active": true, "kinetic_energy": "O 64%, P 23%"}, {"frequency_cm-1": 681, "symmetry": "A (∥ b)", "relative_intensity": 0, "raman_active": true, "kinetic_energy": "O 55%, P 45%"}, {"frequency_cm-1": 686, "symmetry": "B (⊥ b)", "relative_intensity": 1, "raman_active": true, "kinetic_energy": "P 51%, O 48%"}, {"frequency_cm-1": 698, "symmetry": "B (⊥ b)", "relative_intensity": 0, "raman_active": true, "kinetic_energy": "O 60%, P 40%"}, {"frequency_cm-1": 716, "symmetry": "A (∥ b)", "relative_intensity": 0, "raman_active": true, "kinetic_energy": "P 50%, O 50%"}, {"frequency_cm-1": 736, "symmetry": "A (∥ b)", "relative_intensity": 1, "raman_active": true, "kinetic_energy": "O 50%, P 49%"}, {"frequency_cm-1": 756, "symmetry": "B (⊥ b)", "relative_intensity": 0, "raman_active": true, "kinetic_energy": "P 65%, O 35%", "motion": "stretches P–O"}, {"frequency_cm-1": 770, "symmetry": "B (⊥ b)", "relative_intensity": 11, "raman_active": true, "kinetic_energy": "P 56%, O 43%", "motion": "stretches P–O"}, {"frequency_cm-1": 780, "symmetry": "A (∥ b)", "relative_intensity": 2, "raman_active": true, "kinetic_energy": "P 70%, O 30%", "motion": "stretches P–O"}, {"frequency_cm-1": 883, "symmetry": "A (∥ b)", "relative_intensity": 61, "raman_active": true, "kinetic_energy": "O 86%", "motion": "stretches P–O"}, {"frequency_cm-1": 923, "symmetry": "B (⊥ b)", "relative_intensity": 100, "raman_active": true, "kinetic_energy": "O 77%, P 22%", "motion": "stretches P–O"}, {"frequency_cm-1": 937, "symmetry": "B (⊥ b)", "relative_intensity": 29, "raman_active": true, "kinetic_energy": "O 79%, P 20%", "motion": "stretches P–O"}, {"frequency_cm-1": 951, "symmetry": "A (∥ b)", "relative_intensity": 0, "raman_active": true, "kinetic_energy": "O 76%, P 24%", "motion": "stretches P–O"}, {"frequency_cm-1": 981, "symmetry": "A (∥ b)", "relative_intensity": 28, "raman_active": true, "kinetic_energy": "O 73%, P 27%", "motion": "stretches P–O"}, {"frequency_cm-1": 1002, "symmetry": "B (⊥ b)", "relative_intensity": 63, "raman_active": true, "kinetic_energy": "O 73%, P 27%", "motion": "stretches P–O"}, {"frequency_cm-1": 1020, "symmetry": "A (∥ b)", "relative_intensity": 30, "raman_active": true, "kinetic_energy": "O 74%, P 26%", "motion": "stretches P–O"}, {"frequency_cm-1": 1032, "symmetry": "B (⊥ b)", "relative_intensity": 2, "raman_active": true, "kinetic_energy": "O 75%, P 25%", "motion": "stretches P–O"}, {"frequency_cm-1": 1047, "symmetry": "A (∥ b)", "relative_intensity": 12, "raman_active": true, "kinetic_energy": "O 92%", "motion": "stretches P–O"}, {"frequency_cm-1": 1066, "symmetry": "B (⊥ b)", "relative_intensity": 5, "raman_active": true, "kinetic_energy": "O 89%", "motion": "stretches P–O"}, {"frequency_cm-1": 1075, "symmetry": "A (∥ b)", "relative_intensity": 0, "raman_active": true, "kinetic_energy": "O 81%, P 19%", "motion": "stretches P–O"}, {"frequency_cm-1": 1078, "symmetry": "B (⊥ b)", "relative_intensity": 0, "raman_active": true, "kinetic_energy": "O 90%", "motion": "stretches P–O"}, {"frequency_cm-1": 1094, "symmetry": "A (∥ b)", "relative_intensity": 7, "raman_active": true, "kinetic_energy": "O 84%, P 16%", "motion": "stretches P–O"}, {"frequency_cm-1": 1128, "symmetry": "B (⊥ b)", "relative_intensity": 19, "raman_active": true, "kinetic_energy": "O 72%, P 28%", "motion": "stretches P–O"}, {"frequency_cm-1": 1148, "symmetry": "B (⊥ b)", "relative_intensity": 5, "raman_active": true, "kinetic_energy": "O 73%, P 27%", "motion": "stretches P–O"}, {"frequency_cm-1": 1152, "symmetry": "A (∥ b)", "relative_intensity": 0, "raman_active": true, "kinetic_energy": "O 71%, P 29%", "motion": "stretches P–O"}, {"frequency_cm-1": 1218, "symmetry": "B (⊥ b)", "relative_intensity": 4, "raman_active": true, "kinetic_energy": "O 57%, P 43%", "motion": "stretches P–O"}, {"frequency_cm-1": 1223, "symmetry": "A (∥ b)", "relative_intensity": 0, "raman_active": true, "kinetic_energy": "O 57%, P 43%", "motion": "stretches P–O"}, {"frequency_cm-1": 1231, "symmetry": "A (∥ b)", "relative_intensity": 0, "raman_active": true, "kinetic_energy": "O 57%, P 43%", "motion": "stretches P–O"}, {"frequency_cm-1": 1236, "symmetry": "B (⊥ b)", "relative_intensity": 89, "raman_active": true, "kinetic_energy": "O 56%, P 44%", "motion": "stretches P–O"}, {"frequency_cm-1": 1303, "symmetry": "A (∥ b)", "relative_intensity": 30, "raman_active": true, "kinetic_energy": "O 57%, P 43%", "motion": "stretches P–O"}, {"frequency_cm-1": 1312, "symmetry": "B (⊥ b)", "relative_intensity": 7, "raman_active": true, "kinetic_energy": "O 58%, P 42%", "motion": "stretches P–O"}, {"frequency_cm-1": 1314, "symmetry": "A (∥ b)", "relative_intensity": 0, "raman_active": true, "kinetic_energy": "O 57%, P 43%", "motion": "stretches P–O"}, {"frequency_cm-1": 1329, "symmetry": "B (⊥ b)", "relative_intensity": 25, "raman_active": true, "kinetic_energy": "O 56%, P 44%", "motion": "stretches P–O"}]}, "structure": {"cell": {"a": 5.242, "b": 13.626, "c": 7.447, "beta": 102.32}, "sites": [["Cs", "2a", 0.1137, -0.0011, 0.3323], ["Mn", "2a", 0.0021, 0.2653, 0.0141], ["P", "2a", 0.2896, 0.6796, 0.3617], ["P", "2a", 0.3654, 0.3213, 0.4037], ["P", "2a", 0.4964, 0.9052, 0.9277], ["P", "2a", 0.5004, 0.6254, 0.0532], ["O", "2a", 0.1268, 0.2807, 0.2739], ["O", "2a", 0.135, 0.7602, 0.2456], ["O", "2a", 0.1594, 0.5904, 0.404], ["O", "2a", 0.2387, 0.897, 0.9769], ["O", "2a", 0.2467, 0.1327, 0.0038], ["O", "2a", 0.2736, 0.6817, 0.9394], ["O", "2a", 0.284, 0.3433, 0.9666], ["O", "2a", 0.337, 0.3757, 0.5675], ["O", "2a", 0.3967, 0.5147, 0.0425], ["O", "2a", 0.4431, 0.7283, 0.5477], ["O", "2a", 0.4684, 0.153, 0.7362], ["O", "2a", 0.4702, 0.8871, 0.7134]], "relaxed_in": "r²SCAN+U (U = 1.7 eV on Mn)", "starting_structure": "a measured one from the Crystallography Open Database"}, "ground_state": {"method": "r²SCAN+U", "program": "dft", "energy_above_hull_meV_per_atom": 0, "magnetic_order": "ferromagnetic", "kind_of_order_is_decided_in_this_method": false}, "notes_on_the_results": {"notes": ["The second strongest line, at 1236 cm⁻¹, is 89% as strong as the strongest, so a small error could make them change places.", "The Born charges, as means over directions and each element's atoms, are 1.39 for Cs, 3.32 for Mn, 3.72 for P and −1.63 for O. A line's dipole needn't follow from the mean Born charges, since their principal values run from 2.56 to 4.34 for Mn, from 2.83 to 4.69 for P and from −3.94 to −0.76 for O.", "The remaining notes are on the crystal's structure and ground state.", "The magnetic order is undecided, since the lowest states are too close to rank with confidence."]}, "run_times": {"this_property": ["r²SCAN+U finite-difference Γ-point phonons with their ground state (36 atoms, 30 k-points, spin-polarised): 25 min on 16 vCPUs (AMD EPYC).", "r²SCAN+U single point with Berry-phase polarisation, 109 runs (36 atoms, 72 k-points, spin-polarised): 34 s to 3.0 min each on 16 vCPUs, summing to 2.7 h.", "HSE06 single point (36 atoms, 12 k-points, spin-polarised): 5.2 min on 16 vCPUs (AMD EPYC).", "HSE06 DFPT permittivity and Born charges with their ground state (36 atoms, 12 k-points, further k-points of its own for the field's response, spin-polarised): 7.4 min on 32 vCPUs (AMD EPYC).", "Together these used 54 vCPU-hours."]}}